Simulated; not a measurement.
{"formula": "Zr4TiFe5", "space_group": "P4/mmm", "property": "electric field gradients and quadrupole couplings", "method": {"name": "r²SCAN", "program": "dft", "known_error": "In our tests on 74 crystals, none a known magnet or with a U, 83 quadrupole couplings lay typically 10% from the measured ones, but small ones can be far off, and in four salts with nearly degenerate d orbitals Fe's Mössbauer splittings were mostly 1.6 to 3 times too large."}, "notes": ["The gradients are for atoms at rest. Vzz is the tensor's principal value of largest size. A coupling is the size of eQVzz/h, for the isotope's tabulated quadrupole moment Q (Stone, IAEA, INDC(NDS)-0833, 2021). A site's number counts its element's sites in the structure's order.", "The gradients are those of the magnetic state, whose order, uneven filling of the orbitals or slight distortion can give a site a gradient or an asymmetry that the structure's symmetry forbids. Where it makes a site's atoms differ, the largest is given. An NQR line leaves out the hyperfine field of that order, which would split it.", "The remaining notes are on the crystal's structure and ground state.", "r²SCAN puts the magnetic metals Cr, Fe and Co too low in energy beside many of their compounds, so one that has been made can seem unstable, most of all where that element is among its competing phases.", "r²SCAN can give a metal moments that are too large, or that the real one lacks, and can choose the wrong order."], "structure": {"cell": {"a": 3.188, "c": 15.867}, "sites": [["Zr", "2g", 0, 0, 0.1953], ["Zr", "2g", 0, 0, 0.3982], ["Ti", "1a", 0, 0, 0], ["Fe", "1d", 0.5, 0.5, 0.5], ["Fe", "2h", 0.5, 0.5, 0.089], ["Fe", "2h", 0.5, 0.5, 0.2955]], "relaxed_in": "r²SCAN", "starting_structure": "a calculated one from the Alexandria database"}, "values": {"sites": {"Zr1": {"Vzz_1e21_V_per_m2": -0.75, "asymmetry": 0.0, "isotope": "91Zr", "quadrupole_coupling_size_MHz": 3.2, "highest_NQR_line_MHz": 0.961}, "Zr2": {"Vzz_1e21_V_per_m2": -0.75, "asymmetry": 0.0, "isotope": "91Zr", "quadrupole_coupling_size_MHz": 3.21, "highest_NQR_line_MHz": 0.962}, "Ti": {"Vzz_1e21_V_per_m2": 0.97, "asymmetry": 0.0, "Vzz_axis": "along c", "isotope": "49Ti", "quadrupole_coupling_size_MHz": 5.81, "highest_NQR_line_MHz": 1.24}, "Fe1": {"Vzz_1e21_V_per_m2": 0.28, "asymmetry": 0.0}, "Fe2": {"Vzz_1e21_V_per_m2": 0.27, "asymmetry": 0.0}, "Fe3": {"Vzz_1e21_V_per_m2": 0.53, "asymmetry": 0.0}}}, "ground_state": {"method": "r²SCAN", "program": "dft", "energy_above_hull_meV_per_atom": 121, "magnetic_order": "ferrimagnetic"}, "notes_on_the_results": {"notes": ["At Zr1, Zr2, Fe1, Fe2 and Fe3, a coarser mesh of k-points may change the gradient by up to a quarter, or by 0.04 × 10²¹ V/m² where it is small."]}, "run_times": {"this_property": ["r²SCAN single point with electric field gradients, 2 runs (10 atoms, spin-polarised): 52 s (1,176 k-points) and 74 s (2,592 k-points) on 16 vCPUs (AMD EPYC)."]}}